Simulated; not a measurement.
{"formula": "Au2Sb3", "space_group": "R-3m", "property": "Mössbauer parameters", "of": {"nucleus": "197Au"}, "method": {"name": "r²SCAN", "program": "dft", "known_error": "Those of linear gold(I) were 11 to 38% too small, and those of square-planar gold(III) up to 1.9 mm/s off, most of all where the measured one is near zero."}, "notes": ["Spin–orbit coupling is left out, which can move the gradients at and beside Au and Sb. In our tests it moved some heavy elements' by next to nothing, and Bi's in Bi₂Se₃ by over half.", "The line was fitted to shifts from −1.47 to +2.45 mm/s, so one outside that range may be further off."], "values": {"sites": {"Au": {"isomer_shift_mm_per_s": null, "quadrupole_splitting_mm_per_s": 0.36, "Vzz_1e21_V_per_m2": 3.39, "asymmetry": 0, "Vzz_axis": "along c"}}}, "structure": {"cell": {"a": 4.124, "c": 24.592}, "sites": [["Au", "6c", 0, 0, 0.3979], ["Sb", "3a", 0, 0, 0], ["Sb", "6c", 0, 0, 0.2058]], "relaxed_in": "r²SCAN", "starting_structure": "a calculated one from the Alexandria database"}, "ground_state": {"method": "r²SCAN", "program": "dft", "energy_above_hull_meV_per_atom": 41, "magnetic_order": "none"}, "notes_on_the_results": {"notes": ["The parameters are for atoms at rest. Velocities are for the γ ray of 77.3 keV. The splitting has the sign of eQVzz, for the ground level's tabulated quadrupole moment Q of +547 mb (Stone, IAEA, INDC(NDS)-0833, 2021).", "At Au the isomer shift comes out as +3.45 mm/s.", "At Au, a coarser mesh of k-points changes the quadrupole splitting by 0.05 mm/s.", "By Löwdin's projections in the DFT code, Au's d orbitals hold 9.61 electrons, and dxy + dx²−y² − (dxz + dyz)/2 − dz² is −0.01, with z along the axis of Vzz. These counts move charge from anions to cations, so they compare only between sites with like neighbours, and to about 0.03 electron. A positive imbalance makes Vzz more positive, but uneven p orbitals, which aren't counted, often outweigh it.", "The isomer shift is against a source in Pt, from the density at the nucleus by a straight line that is fitted to the measured shifts of 12 sites. It misses those by nearly a fifth of their range, so the shift isn't given as a value.", "The remaining notes are on the crystal's structure and ground state.", "An estimate puts this formula's other structure higher. It rests on a stored DFT result in the DFT code's r²SCAN+rVV10, shifted by a fit to the scale of the DFT code's r²SCAN. Only the shift depends on a structure that a learned potential relaxed."]}, "run_times": {"this_property": ["r²SCAN single point with electric field gradients (5 atoms, 3,200 k-points): 40 s on 4 vCPUs (Intel Xeon).", "r²SCAN single point with electric field gradients on a coarser k-mesh as a check (5 atoms, 1,728 k-points): 32 s on 4 vCPUs (Intel Xeon).", "r²SCAN single point (5 atoms, 800 k-points): 11 s on 4 vCPUs (AMD EPYC).", "Together these used 5.5 vCPU-minutes."]}}